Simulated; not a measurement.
{"material": "amorphous SiO₂/largely crystalline HfO₂ with an oxide layer of 50% Gd and 50% Y", "family": "dipole layers between amorphous silica and largely crystalline hafnia", "design": {"dopant": "Y", "codopant": "Gd", "share": 50}, "added_cations_1e14_per_cm2": {"Gd": 3.63, "Y": 3.63}, "method": "Learned potentials made this structure. NEP89 quenched the two films, and PET-MAD relaxed them, and then, with every mass set to 25 u, melted the middle of the stack at 5000 K, held it at 3200 K for 4.5 ps, cooled it to 1400 K in 9 ps and then to 100 K, and relaxed it. r²SCAN in VASP at 420 eV (PAW, Γ point, dipole correction) then relaxed it for up to 12 steps, towards 0.12 eV/Å. Atoms tagged 0 stayed where the potentials put them, and those tagged 2 moved as one body. A threshold shift is the vacuum step of a blank, which is the same stack with a layer of HfO₂, less this stack's. The learned potential is poor for open 4f shells, so it melted Y in place of Gd, and only the DFT relaxation tells the two apart. There Gd is trivalent, with its 4f electrons held in the core, so their levels are left out of the gap. Our DFT code has no PAW file of Eu, Gd or Yb with 4f in the core, so VASP calculated these cells. The undoped ones are our DFT code's.", "check_against_measurements": "This method missed its check: for six elements, differences between mean shifts were 0.32 V off, where 0.25 was allowed and predicting no change gives 0.44. That supports a large change's direction, and not its size. The other quantities are unchecked. Measured with Gd alone, in other stacks: about −0.35 V from a cap of unknown dose, though +0.11 V without the gate's silicon overlayer (Caraveo-Frescas et al., Applied Physics Letters, 2012). Measured with Y alone, in other stacks: −0.14 V for 0.1 nm of its oxide, and −0.22 V for 0.7 nm (Zheng et al., IEEE Transactions on Electron Devices, 2022).", "limits": "There is no silicon channel, gate metal or fixed charge, and the layer was put at the interface by hand. The potentials have no explicit long-range electrostatics. PET-MAD's energies favour large dipoles more than r²SCAN's do, so it probably exaggerates differences between layers. The slab's free faces can set its gap. The melt's height is fixed by an assumed volume for each oxide, which the added thickness mostly repeats.", "note": "This is one small glass. Its step scatters from glass to glass by 0.6 to 1.2 V, depending on the layer, so only the mean of many is a prediction. A state's shares are of its weight inside VASP's PAW spheres, and another division would give other shares.", "zero_of_the_shifts": "The blank only adds HfO₂ to HfO₂, which should shift nothing, yet its vacuum step lies 0.26 ± 0.05 V from that of the stack with no layer, for an unknown cause. So the zero of these shifts is unsure by about that much, and those from the blank were mostly more negative than the measured ones.", "threshold_shift_of_all_cells_V": {"mean": -0.5, "standard_error": 0.072, "cells": 128, "mean_from_the_stack_with_no_layer": -0.236}, "r2SCAN": {"vacuum_step_hafnia_less_silica_eV": -1.311, "slab_gap_eV": 4.554, "highest_filled_state_shares": {"O": 0.95, "Si": 0.0, "Hf": 0.05, "Gd": 0.0, "Y": 0.0}, "lowest_empty_state_shares": {"O": 0.14, "Si": 0.0, "Hf": 0.83, "Gd": 0.01, "Y": 0.02}, "threshold_shift_V": -0.369, "largest_force_left_eV_per_angstrom": 0.149, "dopants": {"Gd": {"effective_coordination_number": 5.5, "oxygen_bond_angstrom": 2.305, "share_of_its_oxygens_on_Si": 0.6, "share_of_its_oxygens_on_Hf": 0.5}, "Y": {"effective_coordination_number": 5.08, "oxygen_bond_angstrom": 2.244, "share_of_its_oxygens_on_Si": 0.6, "share_of_its_oxygens_on_Hf": 0.4}}, "Si_O_Si_bridges": 38, "oxygens_on_one_Si": 20, "O_O_bonds": 0}, "structure_from_the_learned_potentials": {"cell_angstrom": [10.5, 10.5, 30.0], "elements": "O O Si O O Si O Si Si O O O Si O O O O O O O O O O Si O O O O O Si Si O Si Si O O O O Si O O O O Si Si O Si Si Si O O Si Si O Si O O O Si O O O Si O Si O O Si O O O Si O O Hf O O O Hf O Hf O O O O O O Hf O O Hf O O O O O Hf O Hf O Hf O Hf O Hf Hf O Hf Hf Hf O Hf O O Hf O O Hf O Hf O Hf O O O O O O O O Hf Hf O Hf O O O O Hf O Hf O O O O O O O Gd O Y O O Gd O Gd Gd O Y O Y O O Y", "tags": "10111001000001111011110001100110010111100010001010000010110100100001101012122121121112211211112112221122221222212121212211221221111211122221121211111111111111111111", "positions_angstrom": [[6.91, 7.006, 11.609], [4.267, 9.809, 9.093], [1.73, 9.405, 14.808], [1.113, 2.503, 11.883], [2.459, 9.513, 10.823], [1.011, 0.326, 7.046], [6.202, 9.382, 7.172], [7.735, 0.128, 12.674], [4.406, 6.244, 7.514], [1.91, 1.123, 5.944], [3.037, 5.492, 7.905], [6.726, 3.792, 5.485], [10.164, 8.204, 6.933], [1.199, 6.455, 10.166], [6.69, 6.582, 16.982], [1.83, 8.989, 13.175], [8.756, 3.981, 11.59], [7.624, 4.59, 7.903], [5.446, 7.038, 14.796], [7.771, 9.502, 11.485], [0.724, 0.116, 15.109], [2.933, 1.548, 10.237], [8.337, 10.475, 8.163], [10.288, 6.881, 9.474], [7.386, 8.302, 9.211], [1.555, 3.688, 9.469], [8.906, 9.963, 13.672], [5.408, 3.419, 7.766], [9.9, 5.67, 8.468], [3.098, 8.727, 12.11], [5.193, 6.554, 16.354], [10.489, 1.35, 7.751], [3.357, 1.663, 6.471], [2.102, 5.916, 11.44], [8.288, 2.269, 6.831], [2.818, 4.431, 11.371], [3.144, 7.114, 11.767], [7.859, 4.493, 20.004], [7.729, 8.052, 10.756], [9.252, 4.658, 5.981], [2.946, 2.609, 7.752], [0.332, 9.541, 6.32], [4.418, 9.207, 12.811], [2.288, 4.052, 8.08], [7.985, 3.82, 6.512], [8.599, 2.178, 9.467], [7.945, 2.858, 10.787], [4.647, 9.438, 7.552], [2.863, 0.005, 9.61], [0.233, 6.815, 6.298], [1.908, 10.267, 8.27], [6.268, 4.406, 8.756], [8.918, 1.454, 8.069], [4.84, 5.424, 6.148], [8.322, 3.731, 15.602], [10.433, 8.205, 8.547], [1.893, 4.966, 15.755], [6.58, 3.652, 10.189], [7.622, 9.087, 7.826], [9.326, 7.403, 10.742], [4.16, 0.255, 6.698], [5.475, 5.844, 8.723], [2.155, 2.938, 10.775], [4.175, 7.852, 7.304], [10.364, 5.351, 6.936], [8.543, 8.26, 6.773], [1.026, 4.237, 7.079], [3.252, 4.097, 15.874], [3.945, 3.45, 14.565], [4.233, 2.712, 5.554], [7.788, 1.61, 11.893], [5.255, 3.833, 6.17], [3.233, 2.972, 17.074], [6.632, 0.766, 24.455], [6.825, 2.388, 20.337], [6.635, 4.265, 24.465], [1.381, 0.764, 24.456], [8.731, 4.583, 16.947], [2.676, 9.506, 24.087], [3.138, 9.66, 15.493], [6.556, 6.008, 20.4], [9.402, 2.514, 22.696], [8.01, 10.008, 18.731], [5.344, 0.857, 16.156], [5.622, 0.741, 20.874], [9.074, 7.766, 24.508], [6.68, 6.012, 22.503], [4.26, 8.03, 19.054], [0.556, 0.765, 20.811], [6.677, 9.516, 22.498], [1.106, 6.021, 20.264], [0.268, 2.521, 18.845], [0.156, 5.667, 18.48], [5.427, 7.935, 20.871], [6.681, 2.522, 22.501], [7.674, 7.554, 19.685], [9.41, 4.062, 18.839], [1.429, 6.01, 22.503], [2.679, 2.51, 24.089], [6.633, 7.767, 24.457], [6.82, 9.666, 20.408], [5.507, 4.072, 20.816], [7.928, 9.512, 24.082], [4.149, 9.508, 22.696], [0.015, 0.764, 22.982], [7.929, 2.512, 24.086], [3.18, 2.04, 19.598], [7.929, 6.013, 24.088], [2.678, 6.008, 24.091], [0.014, 7.763, 22.982], [3.822, 7.76, 24.514], [7.123, 0.901, 17.303], [3.827, 4.258, 24.515], [5.713, 9.443, 18.616], [5.263, 7.76, 22.986], [0.186, 7.752, 20.902], [4.151, 6.01, 22.703], [7.639, 8.151, 17.73], [1.381, 7.76, 24.458], [0.018, 4.263, 22.986], [7.116, 4.241, 14.58], [1.443, 9.301, 20.267], [9.074, 0.76, 24.507], [9.4, 9.514, 22.69], [8.201, 2.295, 18.698], [3.822, 0.755, 24.509], [1.431, 2.52, 22.502], [5.049, 6.071, 19.124], [9.268, 0.662, 16.999], [7.57, 2.316, 15.924], [9.511, 9.726, 15.708], [5.268, 4.262, 22.99], [2.488, 4.532, 20.057], [1.569, 2.693, 20.401], [0.298, 9.67, 18.778], [4.154, 2.512, 22.702], [1.427, 9.511, 22.5], [9.077, 4.261, 24.509], [5.263, 0.76, 22.984], [7.313, 9.551, 16.167], [9.648, 0.742, 19.169], [1.384, 4.262, 24.464], [3.112, 9.758, 19.205], [9.402, 6.013, 22.699], [9.74, 3.74, 14.859], [0.949, 5.904, 12.618], [8.199, 0.805, 20.752], [0.025, 4.262, 20.815], [4.222, 3.996, 18.873], [9.048, 6.595, 14.125], [5.195, 9.373, 14.847], [9.367, 7.977, 16.863], [6.428, 0.377, 13.604], [10.297, 7.815, 12.967], [4.302, 7.715, 17.047], [0.019, 6.06, 16.159], [10.439, 3.941, 12.881], [0.681, 8.127, 15.131], [7.029, 6.144, 13.546], [4.475, 5.093, 16.553], [5.765, 2.34, 14.555], [2.473, 7.42, 19.81], [5.727, 2.056, 18.559], [3.797, 0.885, 17.849]]}, "structure_after_r2SCAN": {"cell_angstrom": [10.5, 10.5, 30.0], "elements": "O O Si O O Si O Si Si O O O Si O O O O O O O O O O Si O O O O O Si Si O Si Si O O O O Si O O O O Si Si O Si Si Si O O Si Si O Si O O O Si O O O Si O Si O O Si O O O Si O O Hf O O O Hf O Hf O O O O O O Hf O O Hf O O O O O Hf O Hf O Hf O Hf O Hf Hf O Hf Hf Hf O Hf O O Hf O O Hf O Hf O Hf O O O O O O O O Hf Hf O Hf O O O O Hf O Hf O O O O O O O Gd O Y O O Gd O Gd Gd O Y O Y O O Y", "tags": "10111001000001111011110001100110010111100010001010000010110100100001101012122121121112211211112112221122221222212121212211221221111211122221121211111111111111111111", "positions_angstrom": [[6.831, 7.133, 11.646], [4.267, 9.809, 9.093], [1.426, 9.205, 14.839], [0.969, 2.304, 11.778], [2.262, 9.46, 10.737], [1.011, 0.326, 7.046], [6.202, 9.382, 7.172], [7.674, 0.122, 12.635], [4.406, 6.244, 7.514], [1.91, 1.123, 5.944], [3.037, 5.492, 7.905], [6.726, 3.792, 5.485], [10.164, 8.204, 6.933], [1.178, 6.435, 10.157], [5.993, 6.439, 16.673], [1.527, 8.936, 13.163], [8.889, 3.949, 11.59], [7.624, 4.59, 7.903], [4.858, 6.903, 14.507], [7.943, 9.509, 11.445], [0.463, -0.097, 15.322], [2.938, 1.515, 10.246], [8.337, 10.475, 8.163], [10.288, 6.881, 9.474], [7.386, 8.302, 9.211], [1.581, 3.677, 9.471], [8.738, 9.94, 13.736], [5.408, 3.419, 7.766], [9.9, 5.67, 8.468], [2.801, 8.718, 12.08], [4.504, 6.3, 16.009], [10.489, 1.35, 7.751], [3.357, 1.663, 6.471], [1.942, 5.893, 11.503], [8.288, 2.269, 6.831], [2.598, 4.372, 11.519], [2.979, 7.099, 11.835], [7.216, 4.298, 19.708], [7.725, 8.066, 10.738], [9.252, 4.658, 5.981], [2.946, 2.609, 7.752], [0.332, 9.541, 6.32], [4.106, 9.339, 12.684], [2.288, 4.052, 8.08], [7.985, 3.82, 6.512], [8.599, 2.178, 9.467], [8.009, 2.881, 10.808], [4.647, 9.438, 7.552], [2.838, -0.023, 9.614], [0.233, 6.815, 6.298], [1.908, 10.267, 8.27], [6.268, 4.406, 8.756], [8.918, 1.454, 8.069], [4.84, 5.424, 6.148], [7.801, 3.546, 15.34], [10.433, 8.205, 8.547], [1.337, 4.551, 15.182], [6.625, 3.692, 10.2], [7.622, 9.087, 7.826], [9.258, 7.325, 10.694], [4.16, 0.255, 6.698], [5.475, 5.844, 8.723], [2.06, 2.857, 10.782], [4.175, 7.852, 7.304], [10.364, 5.351, 6.936], [8.543, 8.26, 6.773], [1.026, 4.237, 7.079], [2.723, 3.738, 15.429], [3.404, 3.064, 14.128], [4.233, 2.712, 5.554], [7.76, 1.612, 11.894], [5.255, 3.833, 6.17], [2.646, 2.665, 16.658], [5.949, 0.48, 24.129], [6.138, 2.107, 20.055], [5.952, 3.979, 24.139], [0.698, 0.478, 24.13], [8.131, 4.408, 16.701], [1.994, 9.22, 23.76], [2.859, 9.461, 15.483], [5.886, 5.751, 20.086], [8.719, 2.227, 22.37], [7.32, 9.788, 18.45], [4.864, 0.701, 15.811], [4.922, 0.454, 20.55], [8.391, 7.479, 24.182], [5.997, 5.726, 22.177], [3.575, 7.704, 18.72], [-0.105, 0.468, 20.511], [5.994, 9.229, 22.172], [0.497, 5.738, 20.012], [-0.409, 2.265, 18.598], [-0.414, 5.38, 18.225], [4.743, 7.65, 20.55], [5.998, 2.236, 22.175], [7.001, 7.313, 19.394], [8.771, 3.826, 18.592], [0.746, 5.724, 22.177], [1.996, 2.223, 23.763], [5.95, 7.481, 24.13], [6.104, 9.388, 20.092], [4.859, 3.781, 20.502], [7.245, 9.226, 23.756], [3.466, 9.222, 22.37], [-0.668, 0.477, 22.656], [7.246, 2.225, 23.76], [2.454, 1.715, 19.178], [7.246, 5.726, 23.762], [1.995, 5.721, 23.765], [-0.669, 7.476, 22.656], [3.139, 7.473, 24.187], [6.548, 0.748, 17.014], [3.144, 3.972, 24.189], [5.053, 9.056, 18.246], [4.58, 7.474, 22.659], [-0.471, 7.475, 20.574], [3.468, 5.724, 22.376], [7.016, 7.936, 17.46], [0.698, 7.473, 24.132], [-0.665, 3.977, 22.66], [6.653, 4.081, 14.26], [0.773, 9.018, 19.926], [8.39, 0.474, 24.181], [8.717, 9.228, 22.364], [7.549, 2.08, 18.492], [3.138, 0.468, 24.183], [0.748, 2.233, 22.176], [4.406, 5.764, 18.805], [8.686, 0.569, 16.826], [6.991, 2.182, 15.692], [9.178, 9.564, 15.744], [4.585, 3.976, 22.664], [1.848, 4.22, 19.782], [0.929, 2.407, 20.089], [-0.385, 9.44, 18.436], [3.471, 2.226, 22.376], [0.744, 9.224, 22.173], [8.394, 3.975, 24.183], [4.58, 0.474, 22.657], [6.852, 9.37, 15.925], [8.968, 0.511, 18.951], [0.701, 3.976, 24.138], [2.416, 9.429, 18.807], [8.718, 5.726, 22.373], [9.239, 3.455, 14.679], [0.732, 5.931, 12.604], [7.499, 0.522, 20.492], [-0.631, 3.994, 20.52], [3.567, 3.67, 18.517], [8.688, 6.468, 14.095], [4.912, 9.269, 14.636], [8.795, 7.732, 16.676], [6.248, 0.24, 13.386], [9.961, 7.74, 12.935], [3.432, 7.216, 16.786], [-0.49, 5.862, 15.981], [10.576, 3.796, 13.046], [0.38, 7.924, 15.103], [6.666, 6.078, 13.476], [3.931, 4.762, 16.07], [5.324, 2.156, 14.174], [1.843, 7.149, 19.605], [5.097, 1.746, 18.264], [3.156, 0.544, 17.415]]}, "run_times": ["melt and quench of 2 cells with the learned potential PET-MAD, 64 runs (164 atoms): 1,919 to 4,267 s each on 4 vCPUs (AMD EPYC, Intel Xeon).", "r²SCAN relaxation in VASP, 128 runs (164 atoms): 941 to 3,904 s each on 16 vCPUs (AMD EPYC, Intel Xeon).", "HSE06 single point in VASP, 4 runs (164 atoms): 1,253 to 2,311 s each on 16 vCPUs (AMD EPYC, Intel Xeon)."]}